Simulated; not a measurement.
{"formula": "YMnRhSi2", "space_group": "I-4m2", "property": "altermagnetism and spin splitting", "method": {"name": "r²SCAN", "program": "dft", "known_error": "Its classing of a given order agreed with a second analysis for all 137 antiferromagnets in our tests, so it is as sure as the calculated order and structure."}, "notes": ["These values belong to the calculated collinear order, which may well not be the real one, and another order would have others.", "In the calculated order, spins are opposed in half of the Mn–Mn pairs at 3.97 Å and in all at 5.62 Å. The real crystal's pattern can be another.", "The remaining notes are on the crystal's structure and ground state.", "r²SCAN can give a metal moments that are too large, or that the real one lacks, and can choose the wrong order."], "caution": "The crystal's structure or ground state is in some doubt; see the notes after the results.", "values": {"is_altermagnet": false, "largest_spin_moment_within_a_sphere_μB": 3.29}, "structure": {"cell": {"a": 3.975, "c": 10.369}, "sites": [["Y", "2a", 0, 0, 0], ["Mn", "2c", 0, 0.5, 0.25], ["Rh", "2d", 0, 0.5, 0.75], ["Si", "4e", 0, 0, 0.3845]], "relaxed_in": "r²SCAN", "starting_structure": "a calculated one, made by putting other elements into a structure from the Materials Project or the Crystallography Open Database and relaxing it with the learned potential PET-OMat"}, "ground_state": {"method": "r²SCAN", "program": "dft", "energy_above_hull_meV_per_atom": 0, "magnetic_order": "antiferromagnetic"}, "notes_on_the_results": {"notes": ["It isn't an altermagnet, since a translation takes one spin's atoms to the other's, which makes the two spins' bands the same at every k-point. None of the orders that were searched is one.", "The remaining notes are on the crystal's structure and ground state.", "In its magnetic order, a distortion shifts atoms by up to 0.01 Å, which is averaged out in the structure that is given."]}}